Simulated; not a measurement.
{"formula": "NiAl", "space_group": "Pm-3m", "property": "dilute substitutional solute", "of": {"solute": "Hf"}, "method": {"name": "r²SCAN supercell, relaxed in a fixed cell and corrected for its strain", "program": "dft", "known_error": "In pure non-magnetic metals, plain r²SCAN missed 22 measured heats of solution by 0.13 eV on average and up to 0.5, 32 changes of volume by 0.6 Å³ and up to 3.8, with transition metals' the worst, and 18 bindings with a vacancy by 0.07 eV and up to 0.2, and all three heats at saturation were 0.3 to 0.7 eV too high; no compound was checked."}, "notes": ["One atom of Hf took the place of one of Al or Ni in a supercell of 64 atoms that repeats every 9.9 Å, and the atoms were relaxed in the fixed cell. Each of two unlike sites was calculated.", "No site between the atoms was calculated. Each relaxation kept its starting symmetry, so a lower form with less would have been missed. Zero-point motion and the entropy of vibrations are left out."], "caution": "Some of these results are doubtful; see the notes after them.", "values": {"replaces": "Al", "heat_of_solution_from_its_element_eV": -0.33, "chemical_potential_of_the_replaced_atom_for_that_heat_from_its_element_eV": -1.14, "heat_of_solution_at_saturation_eV": 0.72, "change_of_volume_Å3_per_solute_atom": 9.5, "strongest_binding_with_a_neighbouring_vacancy_that_is_not_rare_at_that_chemical_potential_eV": -0.01, "that_vacancy_is_of": "Ni"}, "structure": {"cell": {"a": 2.863}, "sites": [["Ni", "1a", 0, 0, 0], ["Al", "1b", 0.5, 0.5, 0.5]], "relaxed_in": "r²SCAN", "starting_structure": "a measured one from the Crystallography Open Database"}, "ground_state": {"method": "r²SCAN", "program": "dft", "energy_above_hull_meV_per_atom": 0, "magnetic_order": "none"}, "notes_on_the_results": {"notes": ["Its heat of solution on Al is −0.33 eV, counted from hcp Hf (space group P6_3/mmc), so dissolving it gives off heat. That is for the growth of the host that favours the solute most, with a chemical potential, counted from the element at 0 K, of −1.14 eV for Al, in equilibrium with solid Ni₅Al₃ from the Materials Project. It would be 2.11 eV on Ni, in the growth that favours each. So those differences aren't site preferences. In a growth in which the host is poorest in Al, the Hf prefers the site of Al to that of Ni by 3.06 eV. In a growth in which the host is poorest in Ni, the Hf prefers the site of Al to that of Ni by 1.81 eV. At saturation the heat on Al is 0.72 eV, with chemical potentials, counted from the elements at 0 K, of −0.67 eV for Hf and −0.76 eV for Al, in equilibrium with solid Ni₂HfAl from Alexandria. That heat depends on how stable solid Ni₂HfAl really is, for which only a predicted structure was used. The higher that is, the less dissolves.", "Relaxing moves the nearest atoms: 8 Ni by 0.06 Å outwards on average; 6 Al by 0.05 Å outwards on average. By the cell's stress and the host's bulk modulus, each atom of Hf would swell the crystal by 9.5 Å³, or 81% of a mean atom's volume. For the fixed cell's strain, 0.04 eV has been taken off its energy there. For so large a misfit, larger cells changed the heats by up to 0.2 eV in our tests. No moment was put on the solute.", "Its binding energy with a vacancy of Ni at 2.48 Å is −0.01 eV, which is too little to tell from none. There the Hf, which is on Al, moves 0.10 Å towards the empty site. With other neighbours it is 0.22 eV for Al at 2.86 Å. Each is counted from the solute and the vacancy in cells of their own, with every cell corrected for its strain. A lone vacancy takes 0.83 eV on Ni and 1.60 eV on Al, in the growth for which the heat of solution is given. A kind that takes over 0.3 eV more than the cheapest is rare, and its binding doesn't count.", "The remaining notes are on the crystal's structure and ground state.", "Learned potentials relaxed some other structures of this formula and put them higher, and DFT didn't calculate them, so one may still be lower."]}, "run_times": {"this_property": ["Choice of a supercell: 3 s on 16 vCPUs (Intel Xeon).", "r²SCAN single point, 3 runs (2 atoms, 6,912 k-points): 9 to 10 s each on 4 vCPUs (Intel Xeon), summing to 28 s.", "r²SCAN single point, 12 runs: from 22 s (64 atoms, 3×3×3 k-mesh, spin-polarised) to 2.0 min (63 atoms, 6×6×6 k-mesh) on 16 vCPUs, summing to 10 min.", "r²SCAN relaxation in a fixed cell, 12 runs (3×3×3 k-mesh): from 13 s to 66 s (both of those: 63 atoms, 4 steps) on 16 vCPUs, summing to 5.9 min.", "Together these used 4.4 vCPU-hours.", "Its runs, timed or not, include those on the perfect crystal, but not any shared ones behind its elements' energies and its competing phases."]}}